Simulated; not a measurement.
{"formula": "Ce2MgGe2", "space_group": "P4/mbm", "property": "a calculation that gave no result", "of": {"calculation": "the analysis of the Fermi level"}, "method": {"name": "the analysis of the Fermi level, for the crystal as relaxed in r²SCAN", "program": "dft"}, "notes": ["The remaining notes are on the crystal's structure and ground state.", "r²SCAN leaves the 4f electron of trivalent Ce at the Fermi level, which can make an insulator a metal. A partly filled 4f shell has several states in r²SCAN, and a calculation can end in one that is up to 0.1 eV per atom above the lowest.", "r²SCAN can give a metal moments that are too large, or that the real one lacks, and can choose the wrong order."], "caution": "The crystal's structure or ground state is in some doubt; see the notes after the results.", "structure": {"cell": {"a": 7.493, "c": 4.439}, "sites": [["Ce", "4g", 0.1783, 0.6783, 0], ["Mg", "2b", 0, 0, 0.5], ["Ge", "4h", 0.3801, 0.8801, 0.5]], "relaxed_in": "r²SCAN", "starting_structure": "a measured one from the Crystallography Open Database"}, "ground_state": {"method": "r²SCAN", "program": "dft", "energy_above_hull_meV_per_atom": 0, "magnetic_order": "antiferromagnetic", "kind_of_order_is_decided_in_this_method": false}, "notes_on_the_results": {"notes": ["The DFT code has no result, since this run didn't finish.", "The remaining notes are on the crystal's structure and ground state.", "The magnetic order is undecided, since the states that were compared may fill their orbitals differently."]}, "run_times": {"this_calculation": ["r²SCAN single point with density of states, with its SCF unconverged (40 atoms, 75 k-points, 320-point k-mesh for the density of states, spin-polarised): 28 min on 16 vCPUs (AMD EPYC).", "r²SCAN single point with density of states, with its SCF unconverged, 2 runs (40 atoms, 196 k-points, 320-point k-mesh for the density of states, spin-polarised): 36 to 49 min each on 32 vCPUs (AMD EPYC).", "r²SCAN single point with density of states (40 atoms, 75 k-points, 320-point k-mesh for the density of states, spin-polarised): 2.0 h on 32 vCPUs (Intel Xeon).", "r²SCAN single point with density of states, out of memory (40 atoms, 196 k-points, 320-point k-mesh for the density of states, spin-polarised): 3 s on 32 vCPUs (AMD EPYC).", "Together these used 116 vCPU-hours."]}}